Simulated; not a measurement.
{"formula": "Fe2(SeO3)3", "space_group": "P6_3/m", "property": "relaxed structure and ground state", "method": {"name": "r²SCAN+D4", "program": "dft", "in_general": "The crystal is relaxed with density functional theory in a plane-wave PAW code, using r²SCAN+D4, with spin. That is r²SCAN, a meta-GGA functional, with the D4 correction for dispersion forces. DFT starts from a learned potential's guess (PET-MAD or PET-OMat) where that lies near the starting structure, and from the starting structure too where the guess goes far. A few collinear magnetic orders are tried wherever a moment survives, and the relaxation keeps the starting symmetry unless such an order lowers it. All this is at 0 K, for perfectly ordered crystals, without zero-point energy, spin–orbit coupling or a Hubbard U. D4 adds an attraction between pairs of atoms, whose strength goes by their elements, their numbers of neighbours and their estimated charges, and a term for triples. For many elements the pairs' strength can change abruptly with the number of neighbours, which put steps of up to 40 meV per atom in the energies of their measured crystals as we scaled the cells. Such steps turned up with Be, Na, Mg, K, Ca, Cr, Mn, Fe, Co, Ni, Rb, Sr, Tc, Ru, Pd, In, Sn, Cs, Ba, Eu, Re, Os, Tl and Pb, though seldom with some of them. Smaller ones, of up to about 7 meV per atom, also turned up with some of the other elements, most often Mo and W."}, "notes": ["The dispersion term of r²SCAN+D4 can change abruptly with an atom's number of neighbours. As we scaled measured crystals' cells, this put steps of up to 39 meV per atom in the energies of some with Fe. We didn't check this crystal or its elements' references for such a step. One could make its cell and energy wrong."], "values": {"volume_Å3_per_atom": 13.93, "density_g_per_cm3": 4.19, "formation_energy_eV_per_atom": -1.14, "band_gap_eV": 2.0, "least_direct_gap_eV": 2.03, "magnetic_order": "antiferromagnetic", "net_spin_moment_μB_per_formula_unit": 0.0, "largest_atomic_spin_moment_μB": 3.83}, "structure": {"cell": {"a": 7.838, "c": 7.33}, "sites": [["Fe", "4f", "1/3", "2/3", 0.046], ["Se", "6h", 0.3018, 0.0331, 0.25], ["O", "6h", 0.1175, 0.5214, 0.25], ["O", "12i", 0.1826, 0.767, 0.5705]], "relaxed_in": "r²SCAN+D4", "starting_structure": "a measured one from the Crystallography Open Database", "before_relaxation": {"space_group": "P6_3/m", "cell": {"a": 7.872, "c": 7.326}, "sites": [["Fe", "4f", "1/3", "2/3", 0.0461], ["Se", "6h", 0.3037, 0.0338, 0.25], ["O", "6h", 0.1197, 0.5204, 0.25], ["O", "12i", 0.1794, 0.7627, 0.5707]]}}, "measured": ["Measured at an unlisted temperature: a = 7.872 Å and c = 7.326 Å (Kovrugin et al., The Journal of Physical Chemistry C, 2016; COD 1542288). The relaxed volume is 0.8% smaller. In the measured cell, the relaxed fractional coordinates put every atom within 0.03 Å of its measured place."], "notes_on_the_results": {"notes": ["Relaxed Fe₂(SeO₃)₃: space group P6_3/m, 28 atoms in the primitive cell, 13.93 Å³ per atom, 4.19 g/cm³", "Neighbours: Fe has 6 O (3 at 1.92 and 3 at 2.11 Å) [FeO₆ octahedron, uneven bonds, angles 75 to 102°]. Se has 3 O (2 at 1.69 and 1 at 1.73 Å) [SeO₃ trigonal pyramid]. O1 has 1 Se at 1.73 Å and 2 Fe at 2.11 Å. O2 has 1 Se at 1.69 Å and 1 Fe at 1.92 Å (Se–O–Fe 143°). The shortest Fe–Fe distance is 2.99 Å.", "Formation energy: −1.140 eV per atom, from ferromagnetic bcc Fe (space group Im-3m), trigonal Se (space group P3_121) and O₂ molecules.", "Magnetism: antiferromagnetic, with no net moment. Spins are opposed in all of the Fe–Fe pairs at 2.99 Å. The spins form alternating (111) layers, 1.7 Å apart. The moments within atomic spheres, whose radii are about 0.4 of each atom's shortest bond and so grow with it, are Fe ±3.83, O2 ±0.09 μB.", "This is the lowest state found from 12 collinear starts. On the structure relaxed from parallel spins, rougher runs with fewer k-points give the states these energies in meV per Fe, by the share of Fe–Fe pairs that are opposed: this order (all at 2.98 Å, all at 4.34 Å and none at 4.57 Å), −38; all at 2.98 Å, all at 4.34 Å and 1/3 at 4.57 Å, −35; none at 2.98 Å, all at 4.34 Å and half at 4.57 Å, −34; all at 2.98 Å, all at 4.34 Å and 2/3 at 4.57 Å, −31; parallel, 0. With each relaxed and with the full k-points, this state lies 39 meV per Fe below parallel spins. The list leaves out further states, from −28 up.", "Band gap (r²SCAN+D4): 2.00 eV, indirect, from a point near k = (0.2, 0.1, 0.18) to Γ. At their nearest, the two edges' k-points lie 0.29 Å⁻¹ apart. The least direct gap is 2.03 eV, at a point near k = (0.16, 0.06, 0.13). Here k is in the reciprocal axes of the conventional cell."]}, "run_times": {"this_calculation": ["The learned potential PET-OMat, first guess at the structure, which DFT may not use (28 atoms): 10 s on 4 vCPUs (AMD EPYC).", "r²SCAN+D4 single point, 8 runs (28 atoms): from 19 s to 67 s (both of those: 3×3×3 k-mesh, spin-polarised, light settings) on 4 vCPUs, summing to 6.1 min.", "r²SCAN+D4 single point, 9 runs (spin-polarised): from 9 s (28 atoms, 5×5×5 k-mesh) to 63 s (56 atoms, 32 k-points, light settings) on 16 vCPUs, summing to 3.9 min.", "r²SCAN+D4 relaxation, 2 runs (28 atoms, spin-polarised): 19 s (36 k-points, 6 steps) and 28 s (3×3×3 k-mesh, 8 steps) on 16 vCPUs.", "r²SCAN+D4 single point with band energies, 3 runs (28 atoms, 5×5×5 k-mesh, spin-polarised): from 18 s (bands at 42 k-points) to 43 s (bands at 58 k-points) on 16 vCPUs, summing to 82 s.", "Together these used 2.0 vCPU-hours."]}}